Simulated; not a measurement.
{"formula": "MgGeSb2", "space_group": "I-42d", "property": "point defect", "of": {"defect": "interstitial H"}, "method": {"name": "HSE06 supercell at one k-point, with the atoms held where r²SCAN+rVV10 left them after a search in PBEsol, and corrected for its size", "program": "VASP 6.6.1, with our DFT code for the band gap and the permittivities, and pydefect 0.10.1 for the correction", "known_error": "Hydrogen's levels were 0.09 eV from measured ones on average in eight semiconductors."}, "notes": ["Charges from +1 to −1 were calculated, in a supercell of 48 atoms whose images lie 11.8 Å apart. There, at one mean-value k-point, away from Γ, VASP relaxed ten defect structures with PBEsol, and then, with r²SCAN+rVV10, the best at each charge that the defect held. A relaxation stops, often at its first step in the second functional, once it is predicted to gain under 4 meV more in the first or 8 meV in the second, and that gain is counted. One that runs out of steps may have up to 50 meV left. The size correction (after Kumagai and Oba) uses a static permittivity of 14.1 to 14.9 by axis.", "Only its likeliest places were calculated, so a lower one may have been missed. Only the nearest neighbours are listed, so longer bonds may be left out.", "The remaining notes are on the crystal's structure and ground state.", "Without spin–orbit coupling, a narrow gap in r²SCAN+rVV10 of a compound of Sb, Te, Hg or Tl can be too wide as well as too narrow.", "With spin–orbit coupling a gap in r²SCAN+rVV10 is usually too narrow, so it needn't be nearer the real one than the gap without."], "caution": "Some of these results are doubtful; see the notes after them.", "values": {"host_band_gap_eV": 1.0}, "structure": {"cell": {"a": 6.41, "c": 12.089}, "sites": [["Mg", "4a", 0, 0, 0], ["Ge", "4b", 0, 0, 0.5], ["Sb", "8d", 0.2717, 0.25, 0.125]], "relaxed_in": "r²SCAN+rVV10", "starting_structure": "a calculated one from the Alexandria database"}, "ground_state": {"method": "r²SCAN+rVV10", "program": "our DFT code", "energy_above_hull_meV_per_atom": 94, "magnetic_order": "none"}, "notes_on_the_results": {"notes": ["VASP then ran HSE06 on three of the defect's structures and on the perfect cell, with the atoms held. Those are the states that were stable in r²SCAN or might become so, and the hybrid hasn't tested any other charge. The valence-band top is the perfect cell's highest level, moved by r²SCAN's step from its k-point to the true top, and the gap of 1.0 eV is HSE06's by our DFT code. These values leave out spin–orbit coupling, which narrows the ground state's gap by 0.16 eV.", "As the Fermi level rises through the gap, the defect's charge seems to go from +1 to −1. (+1/−1) isn't settled: at a charge of 0, the search for a trapped electron found only one that has at most a quarter of its orbital on any one atom, and whose depth this method can't give. Whatever that state's energy, the charges +1 and −1 cross 0.67 eV above the valence-band top and 0.33 eV below the conduction-band bottom, so the donor level is at least that deep. The charge of −1 may not be stable at all, since the state at a charge of 0 may lie lower.", "Counting from the valence-band top, the study from r²SCAN+rVV10's energies, in the same gap, has (+1/−1) at 0.51 eV.", "At a charge of +1, it has 1 Sb at 1.77 Å and 1 Mg at 1.99 Å. At a charge of −1, it has 1 Ge at 1.59 Å, and one Ge atom has moved 1.1 Å towards it.", "These further numbers aren't settled. By HSE06's own states, at +1, 0 and −1, (+1/0) lies 0.04 eV inside the conduction band."]}, "run_times": {"this_property": ["Our DFT code, r²SCAN single point, 2 runs (8 atoms): 8 s (36 k-points) and 11 s (147 k-points) on 4 vCPUs (AMD EPYC).", "Our DFT code, r²SCAN single point with band energies, 2 runs (8 atoms, 5×5×5 k-mesh): 9 s (bands at 7 k-points) and 21 s (bands at 61 k-points) on 4 vCPUs (AMD EPYC).", "Our DFT code, HSE06 single point with band energies (8 atoms, 75 k-points, bands at 3 k-points): 64 s on 16 vCPUs (AMD EPYC).", "Our DFT code, r²SCAN single point with band energies (8 atoms, 75 k-points, bands at 4 k-points): 7 s on 4 vCPUs (AMD EPYC).", "Our DFT code, r²SCAN DFPT Γ-point phonons, permittivity and Born charges with their ground state (8 atoms, 147 k-points, further k-points of its own for the field's response): 59 s on 16 vCPUs (AMD EPYC).", "pydefect, finite-size charge corrections, 16 runs: 2 to 3 s each on 4 vCPUs (AMD EPYC), summing to 43 s.", "Its runs, timed or not, include those on the perfect crystal, and the semilocal search for the defect's structures."]}}